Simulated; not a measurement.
{"formula": "AgAlS2", "space_group": "I-42d", "property": "phonon-limited carrier mobility", "of": {"carriers": "holes"}, "method": {"name": "Iterated Boltzmann equation with all phonons and electron–phonon matrix elements in PBEsol at the structure given, dipoles and quadrupoles included, on bands that our own script fitted to HSE06's, with spin–orbit coupling in the bands but not in the permittivities", "program": "ABINIT 10.8.3, and our DFT code for HSE06's bands"}, "notes": ["The conductivity mass is the harmonic mean over three axes.", "Values without an axis are means over directions.", "The acoustic phonons' share is that of the resistivity's mean over directions, on the coarser mesh of wavevectors.", "The remaining notes are on the crystal's structure and ground state.", "r²SCAN puts Cu's and Ag's filled d levels too high, so such a compound's gap is typically 0.6 to 1.1 eV too narrow, and can close."], "caution": "Some of these results are doubtful; see the notes after them.", "structure": {"cell": {"a": 5.731, "c": 10.342}, "sites": [["Ag", "4a", 0, 0, 0], ["Al", "4b", 0, 0, 0.5], ["S", "8d", 0.2952, 0.25, 0.125]], "relaxed_in": "r²SCAN", "starting_structure": "a measured one from the Crystallography Open Database"}, "values": {"drift_mobility_300K_cm2_per_V_s": 5.2, "drift_mobility_by_axis_300K_cm2_per_V_s": {"a": 5.9, "c": 3.9}, "weighted_mobility_300K_cm2_per_V_s": 76, "diffusion_coefficient_300K_cm2_per_s": 0.13, "momentum_relaxation_time_300K_fs": 6.0, "acoustic_branches_share_of_resistance_to_nearest_5_percent": 5, "conductivity_mass_300K_in_electron_masses": 2.0, "conductivity_mass_by_axis_300K_in_electron_masses": {"a": 1.7, "c": 2.9}, "density_of_states_mass_of_all_valleys_300K_in_electron_masses": 6.0, "effective_density_of_states_300K_1e19_per_cm3": 36, "modelled_seebeck_coefficient_at_1e18_per_cm3_300K_microvolt_per_K": 680, "modelled_highest_power_factor_300K_microwatt_per_cm_K2": 9.8, "electronic_permittivity": 5.1, "static_permittivity": 7.6, "highest_phonon_energy_meV": 61}, "ground_state": {"method": "r²SCAN", "program": "our DFT code", "energy_above_hull_meV_per_atom": 0, "magnetic_order": "none"}, "notes_on_the_results": {"notes": ["At their thermal speed the carriers would travel less than 0.5 nm between collisions, so transport in bands, which the calculation assumes, doesn't hold.", "Of the holes, 44% lie in four valleys near k = (0.58, 0, 0) in the cell's reciprocal vectors, 13% in one valley at Γ (7 meV further from the gap) and 43% in eight valleys near k = (0.29, 0, 0.46) in the cell's reciprocal vectors (28 meV further from the gap). HSE06 can misplace one valley against another by 0.1 eV, which could change the mobility severalfold. The valleys' places and number are PBEsol's.", "The permittivities are PBEsol's, with its gap widened by 1.34 eV, as much as HSE06 widens it between PBEsol's edges. 1/ε∞ − 1/ε₀, together with the polar phonons' energy, sets how strongly those of long wavelength scatter. At shorter wavelengths the scattering keeps more of PBEsol's own screening.", "The Seebeck coefficient and the power factor are from a model with these carriers alone, in which the conductivity is a power of the energy, fitted to the Boltzmann equation's solution. The power factor is the highest within the doping that the model covers, at about 5 × 10²⁰ per cm³. The model leaves out scattering by dopants, screening by their carriers, and phonon drag. In our tests on 19 samples of seven crystals, within the doping that it covers, it gave 0.3 to 1.4 times the measured Seebeck coefficients, and typically 0.8 times. It gave 1.2 to 6 times four measured power factors. Whether a crystal with so wide a gap can be doped that far isn't calculated. With a third as many wavevectors the power factor is 14% higher.", "With PBEsol's own bands (conductivity mass 2.2 mₑ) and electronic permittivity (6.0), the mobility would be about the same. With a third as many wavevectors for the carriers, the mobility is 5% higher. That is for the mean. The coarser mesh gives 6 in the basal plane and 4.5 along c.", "The holes are scattered so strongly that they may be trapped as polarons and hop. Their mobility would then be far lower than this."], "on_the_method": {"known_error": "It leaves out defects, dopants, polarons and two-phonon scattering, and our tests, in which ten mobilities came out 0.7 to 3.2 times those measured, had no carriers as slow as these."}}, "run_times": {"this_property": ["ABINIT, PBEsol search for band valleys with its ground state (8 atoms, bands with spin–orbit coupling): 18 min on 32 vCPUs (AMD EPYC).", "ABINIT, PBEsol DFPT electron–phonon coupling with its ground state and iterative Boltzmann mobilities (8 atoms, 3×3×3 q-mesh, k-meshes up to 16×16×16 near the band edge, bands with spin–orbit coupling): 2.1 h on 60 vCPUs (AMD EPYC)."]}}